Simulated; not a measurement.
{"formula": "Rb3BAs2", "space_group": "C2/c", "property": "electronic permittivity and Born charges", "method": {"name": "HSE06 perturbation theory, with the ions held, on the structure from r²SCAN+rVV10", "program": "dft", "known_error": "In our tests of HSE06 on 19 crystals without moments, the electronic permittivity was typically 2% from the measured one, and at worst 35% too low."}, "notes": ["The indices and the reflectance, at normal incidence, hold well below the gap and above the vibrations, and the polarisability is by Clausius and Mossotti's relation. A single permittivity is a mean over directions, and the single index and the reflectance follow from the mean electronic permittivity. The principal indices are listed lowest first, and the birefringence is their spread.", "Tensors have x along a and y in the plane of a and b, and a Born tensor is that of the atom at its site's listed position, with a row for each direction of the field. An element's sites are numbered in the structure's order.", "The structure's stability wasn't tested in HSE06.", "The remaining notes are on the crystal's structure and ground state.", "The gap in r²SCAN+rVV10 is typically 20 to 30% too narrow, by our tests."], "values": {"electronic_permittivity": 4.27, "refractive_index": 2.07, "principal_refractive_indices": [1.894, 1.901, 2.369], "birefringence": 0.475, "reflectance_below_the_gap": 0.121, "electronic_polarisability_Å3_per_formula_unit": 25.3, "electronic_permittivity_tensor": [[5.08, 0, -0.88], [0, 3.59, 0], [-0.88, 0, 4.14]], "born_charges_e": [{"site": "Rb1", "mean": 1.22, "tensor": [[1.31, 0, -0.14], [0, 1.09, 0], [-0.1, 0, 1.26]]}, {"site": "Rb2", "mean": 1.05, "tensor": [[0.98, 0.04, 0.12], [0.04, 1.13, 0.07], [0.1, 0.08, 1.04]]}, {"site": "B", "mean": 0.67, "tensor": [[2.6, 0, -2.14], [0, -0.97, 0], [-2.14, 0, 0.37]]}, {"site": "As", "mean": -1.99, "tensor": [[-2.93, -0.1, 1.02], [-0.04, -1.19, -0.01], [1.02, 0.03, -1.85]]}]}, "structure": {"cell": {"a": 9.693, "b": 9.356, "c": 9.621, "beta": 111.25}, "sites": [["Rb", "4e", 0, 0.1502, 0.25], ["Rb", "8f", 0.2058, 0.447, 0.9833], ["B", "4e", 0, 0.7833, 0.25], ["As", "8f", 0.126, 0.2201, 0.6421]], "relaxed_in": "r²SCAN+rVV10", "starting_structure": "a calculated one from the Materials Project"}, "ground_state": {"method": "r²SCAN+rVV10", "program": "dft", "energy_above_hull_meV_per_atom": 0, "magnetic_order": "none"}, "run_times": {"this_property": ["HSE06 single point (12 atoms, 12 k-points): 12 s on 16 vCPUs (AMD EPYC).", "HSE06 DFPT permittivity and Born charges with their ground state (12 atoms, 12 k-points, further k-points of its own for the field's response): 2.1 min on 16 vCPUs (AMD EPYC).", "Together these used 37 vCPU-minutes."]}}